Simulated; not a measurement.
{"material": "YGa₆ on InAlP₂(110)", "family": "metallic compounds on III–V and II–VI semiconductors", "design": {"semiconductor": "InAlP2", "face": "(110)", "contact": "YGa6"}, "name": "YGa₆ on InAlP₂(110)", "semiconductor": "InAlP2", "semiconductor_face": "(110)", "contact": "YGa6", "contact_structure": "relaxed from COD 1523759", "contact_space_group": "P4/nbm", "spin": "none, so any magnetic order is left out", "terminating_element": null, "segregated_element": null, "method": "Periodic cells of alternating semiconductor and contact, each with two interfaces and its own orientation of the contact, which takes the strain. The learned potential PET-MAD chose each cell's endings and arrangement. Our DFT code then relaxed all but the semiconductor's middle in r²SCAN (PAW, 480 eV). A barrier joins r²SCAN's Fermi level to the bulk's HSE06 band edges through the electrostatic potential in that middle, with spin–orbit coupling in the valence edge. It and the interface energy are means of the cell's two interfaces. The interface energy is against the bulk semiconductor and the strained contact, whose strain energy is the learned potential's, at the chemical potentials given, which are in the middle of any range that is left free, and against the pure element for any added atoms. That with no reservoir has each cell at the potentials that favour it least, of those that the two crystals allow with the difference between the two mixed elements held as given. A relaxation has settled once its forces are under 0.12 eV/Å and the next step promises under 0.03 eV, or once they are under 0.35 eV/Å and two steps have gained under 0.03 eV.", "check_against_measurements": {"summary": "This method failed its comparison with measurements on such contacts. Against 47 published barriers of cleanly laid contacts on III–V crystals, nearly all pure metals and two on an antimony-covered face, it was 0.30 eV off (root mean square), and 0.19 eV too low on average. The difference between two contacts on one crystal was 0.22 eV off, which is worse than the 0.17 eV of predicting none, though the difference between two semiconductors under one metal did beat that. These compounds, the ordered alloys and interface energies are unchecked. So these values are this method's, and aren't known to be a real contact's.", "properties": {}}, "notes": ["every interface is clean and at 0 K; the search lets the outer 3 to 4 Å of each crystal mix, which for a reactive metal can take up most or all of the contact, as that may be only 11 Å thick", "the search is short and can miss the lowest arrangement, and the barriers have no image lowering or band bending", "the k-mesh is shifted to leave out the zone's centre, so states at a band's very edge aren't sampled; a negative barrier means that the Fermi level lies in the band, and its size is rough", "VASP supplied the band edges' small steps from the k-mesh to the true extrema, and the spin–orbit shift", "the two mixed elements' chemical potentials differ as the energies of formation of InP and AlP do, or as nearly as the contact allows", "InAlP₂ is an ordered crystal, which stands for the alloy with equal parts"], "caution": "Some of these results are doubtful; see the notes after them.", "electron_barrier_eV": 1.09, "hole_barrier_eV": 1.14, "hse06_band_gap_eV": 2.23, "interface_energy_J_per_m2": 0.36, "interface_energy_with_no_reservoir_J_per_m2": 1.1, "values_are": "means over the cells", "cells_without_a_result": 0, "barrier_standard_error_eV": 0.2, "barrier_standard_error_is": "from the difference between a cell's two interfaces", "chemical_potentials_against_the_elements_eV": {"In": -0.36, "Al": -1.1, "P": -0.36, "Y": -1.23, "Ga": -0.2}, "cells": [{"contact_face": "(001)", "contact_strains_percent": [1.5, -4.0], "area_angstrom2": 68.5, "formula": "Al18Ga48In19P41Y12", "electron_barrier_eV": 1.09, "hole_barrier_eV": 1.14, "interface_energy_J_per_m2": 0.36, "rough_electron_barriers_at_the_semiconductors_upper_and_lower_faces_from_the_field_in_its_middle_eV": [0.89, 1.3], "k_mesh": [6, 2, 1], "largest_force_eV_per_angstrom": 0.094, "relaxation_settled": true, "thickest_mixed_layer_angstrom": 1.9, "contact_atoms": 60, "contact_atoms_over_3.6_angstrom_from_the_semiconductors": 38, "structure_from_the_learned_potential": {"lattice_angstrom": [[0.0, 5.692, 0.0], [-12.035, 0.0, 0.0], [2.718, -0.019, 43.218]], "species": ["Ga", "Ga", "Ga", "Ga", "Ga", "Ga", "Ga", "Y", "Ga", "Y", "In", "Ga", "Ga", "Y", "Ga", "Y", "Ga", "P", "P", "P", "P", "P", "P", "Al", "Al", "Al", "In", "In", "In", "P", "P", "P", "Al", "P", "Al", "P", "Al", "P", "In", "In", "In", "P", "P", "P", "Al", "P", "Al", "P", "Al", "P", "In", "In", "In", "P", "P", "P", "Al", "P", "Al", "P", "Al", "P", "In", "In", "In", "P", "P", "P", "Al", "P", "Al", "P", "Al", "P", "P", "P", "P", "In", "In", "In", "Al", "P", "Al", "Al", "P", "P", "In", "P", "P", "In", "P", "In", "Y", "Y", "P", "Y", "Y", "Ga", "Ga", "Ga", "P", "Ga", "Ga", "Ga", "Ga", "Ga", "Ga", "Ga", "Ga", "Ga", "Ga", "Ga", "Ga", "Ga", "Ga", "Ga", "Ga", "Ga", "Ga", "Ga", "Ga", "Ga", "Y", "Y", "Y", "Y", "Ga", "Ga", "Ga", "Ga", "Ga", "Ga", "Ga", "Ga", "Ga", "Ga", "Ga", "Ga"], "cartesian_positions_angstrom": [[-6.31, 1.831, -16.321], [-8.342, 3.347, -16.064], [-2.316, 6.41, -15.922], [-11.866, 5.812, -15.74], [-2.5, 3.462, -15.487], [-8.335, 0.252, -16.0], [0.057, 3.153, -15.782], [-5.193, 4.748, -15.967], [-10.041, 1.787, -14.706], [-9.964, 4.558, -13.793], [-4.657, 1.926, -14.217], [-3.078, 5.497, -13.471], [-0.561, 5.84, -13.146], [-1.897, 2.69, -12.586], [-5.772, 4.422, -13.091], [-7.57, 1.676, -12.778], [-10.848, 1.906, -12.224], [-7.873, 4.491, -12.037], [-11.754, 4.12, -11.718], [-3.942, 4.214, -11.663], [-6.05, 1.377, -10.261], [-1.948, 1.282, -10.129], [-9.965, 1.225, -10.103], [-4.027, 5.784, -9.947], [-12.005, 5.63, -9.865], [-7.893, 5.613, -9.936], [-6.003, 2.786, -8.128], [-2.034, 2.812, -8.09], [-10.017, 2.815, -8.083], [-4.028, 4.399, -7.995], [0.004, 4.324, -7.927], [-8.009, 4.346, -7.968], [-8.024, 0.0, -6.018], [-10.03, 1.294, -6.018], [-4.012, 0.0, -6.018], [-6.018, 1.294, -6.018], [-12.035, 0.0, -6.018], [-2.006, 1.294, -6.018], [-10.03, 2.846, -4.012], [-6.018, 2.846, -4.012], [-2.006, 2.846, -4.012], [-8.024, 4.398, -4.012], [-4.012, 4.398, -4.012], [-12.035, 4.398, -4.012], [-8.024, 0.0, -2.006], [-10.03, 1.294, -2.006], [-4.012, 0.0, -2.006], [-6.018, 1.294, -2.006], [-12.035, 0.0, -2.006], [-2.006, 1.294, -2.006], [-10.03, 2.846, 0.0], [-6.018, 2.846, 0.0], [-2.006, 2.846, 0.0], [-8.024, 4.398, 0.0], [-4.012, 4.398, 0.0], [-12.035, 4.398, 0.0], [-8.024, 0.0, 2.006], [-10.03, 1.294, 2.006], [-4.012, 0.0, 2.006], [-6.018, 1.294, 2.006], [-12.035, 0.0, 2.006], [-2.006, 1.294, 2.006], [-10.03, 2.846, 4.012], [-6.018, 2.846, 4.012], [-2.006, 2.846, 4.012], [-8.024, 4.398, 4.012], [-4.012, 4.398, 4.012], [-12.035, 4.398, 4.012], [-8.024, 0.0, 6.018], [-10.03, 1.294, 6.018], [-4.012, 0.0, 6.018], [-6.018, 1.294, 6.018], [-12.035, 0.0, 6.018], [-2.006, 1.294, 6.018], [-8.012, 4.388, 8.0], [-0.032, 4.397, 8.034], [-4.003, 4.409, 8.05], [-10.046, 2.882, 7.979], [-6.0, 2.848, 8.023], [-2.02, 2.817, 8.05], [-8.007, 5.693, 9.98], [-10.049, 1.243, 9.927], [-0.01, 5.636, 10.068], [-4.036, 5.671, 10.083], [-6.016, 1.324, 10.072], [-2.011, 1.277, 10.125], [-9.956, 2.734, 11.887], [-8.071, 4.479, 11.991], [-11.962, 4.435, 12.142], [-6.085, 2.81, 12.181], [-4.055, 4.551, 12.176], [-2.055, 2.856, 12.156], [-6.487, 5.794, 13.922], [-1.816, 5.838, 13.874], [-9.187, 1.696, 14.16], [-10.008, 4.572, 14.487], [-4.134, 3.018, 14.772], [-1.118, 3.08, 14.852], [-7.163, 2.909, 15.019], [-11.29, 1.558, 15.38], [-4.132, 5.864, 15.44], [-0.29, 5.072, 16.369], [-7.767, 4.916, 16.604], [-6.059, 1.144, 16.74], [-2.484, 0.321, 17.216], [-10.119, 4.81, 17.64], [-5.145, 3.555, 17.57], [-11.807, 2.132, 17.83], [-2.43, 3.013, 17.306], [-9.021, 2.09, 17.224], [-9.732, 3.004, 19.672], [-3.543, 3.156, 19.714], [-7.218, 4.263, 19.118], [-0.981, 3.903, 19.275], [-5.602, 1.364, 19.237], [-0.061, 0.524, 19.752], [-9.334, 0.266, 19.78], [-3.17, 0.319, 19.63], [-7.573, 1.944, 20.69], [-1.673, 1.964, 21.03], [-5.225, 4.763, 20.706], [-10.917, 4.524, 21.285], [-4.788, 1.868, 22.239], [-10.85, 1.74, 22.48], [-7.926, 4.645, 22.294], [-1.86, 4.761, 22.189], [-7.825, 1.8, 23.194], [-1.82, 1.947, 23.437], [-4.976, 4.73, 23.184], [-10.919, 4.635, 23.716], [-9.276, 3.108, 24.938], [-3.477, 3.339, 24.769], [-9.192, 0.364, 24.97], [-3.427, 0.392, 24.733], [-6.454, 3.279, 24.79], [-0.406, 3.19, 25.218], [-6.412, 0.439, 24.843], [-0.618, 0.336, 24.997]]}, "structure_relaxed_in_r2scan": {"lattice_angstrom": [[0.0, 5.692, 0.0], [-12.035, 0.0, 0.0], [2.586, -0.173, 43.153]], "species": ["Ga", "Ga", "Ga", "Ga", "Ga", "Ga", "Ga", "Y", "Ga", "Y", "In", "Ga", "Ga", "Y", "Ga", "Y", "Ga", "P", "P", "P", "P", "P", "P", "Al", "Al", "Al", "In", "In", "In", "P", "P", "P", "Al", "P", "Al", "P", "Al", "P", "In", "In", "In", "P", "P", "P", "Al", "P", "Al", "P", "Al", "P", "In", "In", "In", "P", "P", "P", "Al", "P", "Al", "P", "Al", "P", "In", "In", "In", "P", "P", "P", "Al", "P", "Al", "P", "Al", "P", "P", "P", "P", "In", "In", "In", "Al", "P", "Al", "Al", "P", "P", "In", "P", "P", "In", "P", "In", "Y", "Y", "P", "Y", "Y", "Ga", "Ga", "Ga", "P", "Ga", "Ga", "Ga", "Ga", "Ga", "Ga", "Ga", "Ga", "Ga", "Ga", "Ga", "Ga", "Ga", "Ga", "Ga", "Ga", "Ga", "Ga", "Ga", "Ga", "Ga", "Y", "Y", "Y", "Y", "Ga", "Ga", "Ga", "Ga", "Ga", "Ga", "Ga", "Ga", "Ga", "Ga", "Ga", "Ga"], "cartesian_positions_angstrom": [[-6.3, 1.864, -16.34], [-8.368, 3.358, -16.106], [-2.294, 6.467, -15.864], [-11.846, 5.862, -15.81], [-2.471, 3.45, -15.418], [-8.332, 0.328, -16.052], [0.028, 3.234, -15.767], [-5.075, 4.78, -16.045], [-10.032, 1.846, -14.753], [-9.91, 4.623, -13.842], [-4.683, 1.961, -14.21], [-3.134, 5.521, -13.534], [-0.606, 5.848, -13.278], [-2.014, 2.67, -12.476], [-5.813, 4.479, -13.221], [-7.663, 1.749, -12.434], [-10.958, 1.912, -12.298], [-7.853, 4.552, -12.035], [-11.774, 4.136, -11.84], [-4.03, 4.266, -11.705], [-6.046, 1.368, -10.157], [-1.947, 1.26, -10.081], [-9.942, 1.24, -10.175], [-4.02, 5.771, -9.936], [-11.987, 5.616, -9.94], [-7.892, 5.585, -9.88], [-6.001, 2.809, -8.078], [-2.019, 2.82, -8.077], [-10.041, 2.782, -8.104], [-4.02, 4.39, -7.986], [0.015, 4.341, -7.966], [-8.035, 4.316, -7.942], [-8.024, 0.0, -6.018], [-10.03, 1.294, -6.018], [-4.012, 0.0, -6.018], [-6.018, 1.294, -6.018], [-12.035, 0.0, -6.018], [-2.006, 1.294, -6.018], [-10.03, 2.846, -4.012], [-6.018, 2.846, -4.012], [-2.006, 2.846, -4.012], [-8.024, 4.398, -4.012], [-4.012, 4.398, -4.012], [-12.035, 4.398, -4.012], [-8.024, 0.0, -2.006], [-10.03, 1.294, -2.006], [-4.012, 0.0, -2.006], [-6.018, 1.294, -2.006], [-12.035, 0.0, -2.006], [-2.006, 1.294, -2.006], [-10.03, 2.846, 0.0], [-6.018, 2.846, 0.0], [-2.006, 2.846, 0.0], [-8.024, 4.398, 0.0], [-4.012, 4.398, 0.0], [-12.035, 4.398, 0.0], [-8.024, 0.0, 2.006], [-10.03, 1.294, 2.006], [-4.012, 0.0, 2.006], [-6.018, 1.294, 2.006], [-12.035, 0.0, 2.006], [-2.006, 1.294, 2.006], [-10.03, 2.846, 4.012], [-6.018, 2.846, 4.012], [-2.006, 2.846, 4.012], [-8.024, 4.398, 4.012], [-4.012, 4.398, 4.012], [-12.035, 4.398, 4.012], [-8.024, 0.0, 6.018], [-10.03, 1.294, 6.018], [-4.012, 0.0, 6.018], [-6.018, 1.294, 6.018], [-12.035, 0.0, 6.018], [-2.006, 1.294, 6.018], [-8.004, 4.391, 8.008], [-0.014, 4.398, 8.031], [-3.993, 4.407, 8.047], [-10.035, 2.873, 7.996], [-5.991, 2.845, 8.037], [-2.004, 2.822, 8.048], [-7.996, 5.691, 9.998], [-10.032, 1.252, 9.956], [-0.001, 5.648, 10.066], [-3.982, 5.68, 10.08], [-5.99, 1.304, 10.077], [-1.982, 1.311, 10.102], [-9.968, 2.762, 11.914], [-8.053, 4.454, 11.993], [-11.969, 4.451, 12.141], [-6.009, 2.858, 12.13], [-4.022, 4.598, 12.199], [-2.043, 2.812, 12.231], [-6.461, 5.825, 13.808], [-1.642, 5.881, 14.0], [-9.211, 1.668, 14.151], [-10.101, 4.532, 14.618], [-4.073, 3.015, 14.761], [-0.963, 3.217, 15.112], [-7.213, 2.818, 15.066], [-11.155, 1.558, 15.574], [-4.093, 5.871, 15.286], [-0.422, 5.284, 16.783], [-7.545, 4.844, 16.557], [-5.959, 1.153, 16.69], [-2.728, 0.634, 17.194], [-9.841, 5.568, 17.444], [-4.977, 3.794, 17.566], [-11.115, 3.116, 17.538], [-2.371, 3.143, 17.358], [-8.518, 2.253, 17.51], [-9.74, 2.996, 19.812], [-3.503, 3.151, 19.765], [-7.44, 4.302, 19.137], [-0.752, 3.451, 19.494], [-5.501, 1.548, 19.181], [-0.171, 0.536, 19.312], [-9.52, 0.337, 19.868], [-3.294, 0.111, 19.573], [-7.554, 1.778, 20.64], [-1.78, 1.63, 20.982], [-5.387, 4.704, 20.615], [-11.166, 4.569, 21.187], [-4.861, 1.74, 22.193], [-10.993, 1.679, 22.433], [-8.11, 4.557, 22.21], [-2.007, 4.571, 22.233], [-7.93, 1.722, 23.146], [-1.933, 1.792, 23.404], [-5.135, 4.585, 23.122], [-11.076, 4.547, 23.656], [-9.403, 3.034, 24.884], [-3.596, 3.21, 24.684], [-9.352, 0.297, 24.87], [-3.573, 0.272, 24.662], [-6.673, 3.264, 24.751], [-0.459, 3.018, 25.201], [-6.556, 0.343, 24.77], [-0.708, 0.23, 24.966]]}}], "notes_on_the_results": {"notes": ["in cell 1 the two interfaces together are rich in the semiconductor's anions, as the search could choose among a face's endings and add atoms; a real contact with fewer to draw on could have another barrier", "in its cell the two crystals have mixed, so the interface isn't abrupt: the barrier there is that of the mixed layer found, and not of the contact's own crystal and face, and the interface energy includes the heat of that reaction, as far as this thin cell and short search let it go", "the search could add or remove atoms at the chemical potentials given, as if from a reservoir, and the interface energy includes what that gained; had the two crystals been their only source, with pure elements left over or the alloy's proportions shifted, the same cells would give 1.10 J/m², or less if those elements reacted in turn"]}, "run_times": ["structure search with the learned potential PET-MAD, 2 runs (89 to 138 atoms): 327 to 695 s each on 16 vCPUs (AMD EPYC, Intel Xeon).", "r²SCAN relaxation in our DFT code (138 atoms): 331 s on 16 vCPUs (AMD EPYC).", "r²SCAN single point in our DFT code (138 atoms): 847 s on 16 vCPUs (Intel Xeon)."]}